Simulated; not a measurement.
{"formula": "LaAg", "space_group": "Pm-3m", "property": "the elastic constants, and the bulk, shear and Young's moduli, in HSE06", "method": {"name": "small strains in HSE06, starting from the crystal as relaxed in HSE06", "program": "dft", "run_in": "HSE06", "as_run": ["The DFT code strained the relaxed crystal in HSE06. Its stresses are corrected for a coarse k-mesh by runs of r²SCAN. r²SCAN has next to no gap there, so that correction is rough."], "in_general": "The crystal is relaxed in HSE06, with D3 dispersion if its ground state is in HSE06+D3 or has layers, chains or molecules, and strained slightly along each independent direction, in its magnetic order. Each cell's atoms are relaxed on a coarse k-mesh, and r²SCAN's change of stress on a fine one corrects for that, except in magnetic, correlated or nearly gapless insulators. The moduli are Hill's means at 0 K. The DFT code relaxes the crystal and each strained cell's atoms, and gives the stresses. Our own scripts combine them and fit the constants."}, "caution": "Some of these results are doubtful; see the notes after them.", "values": {"bulk_modulus_in_HSE06_in_GPa": 52, "shear_modulus_in_HSE06_in_GPa": 21, "Young's_modulus_in_HSE06_in_GPa": 56}, "structure": {"cell": {"a": 3.84}, "sites": [["La", "1a", 0, 0, 0], ["Ag", "1b", 0.5, 0.5, 0.5]], "relaxed_in": "HSE06", "starting_structure": "a calculated one from the Materials Project"}, "notes_on_the_results": {"notes": ["The DFT code strained the relaxed crystal in HSE06. Its stresses are corrected for a coarse k-mesh by runs of r²SCAN. r²SCAN has next to no gap there, so that correction is rough.", "Elastic constants in GPa (atoms relaxed under strains of about 2%): C₁₁ = 74.5, C₁₂ = 40.9, C₄₄ = 24.5.", "A polycrystal, by Hill's mean: bulk modulus 52.1 GPa, shear modulus 21.0 GPa, Young's modulus 55.6 GPa, Poisson's ratio 0.32.", "With 1,331 k-points on the coarse mesh in place of 686, the bulk and shear moduli are 52.1 and 21.0 GPa, and single strains' stiffnesses move by up to 2%.", "Held at the hybrid's lattice and not its own, and with its atoms relaxed, r²SCAN gives a bulk modulus of 51.4 GPa and a shear modulus of 17.6 GPa."], "on_the_method": {"caveats": ["With 1,331 k-points on the coarse mesh in place of 686, the bulk and shear moduli are 52.1 and 21.0 GPa, and single strains' stiffnesses move by up to 2%."]}}, "run_times": {"this_calculation": ["r²SCAN relaxation in a fixed cell for the elastic constants (2 atoms, 21×21×21 k-mesh, 1 step): 13 s on 4 vCPUs (AMD EPYC).", "r²SCAN relaxation in a fixed cell for the elastic constants, 2 runs (2 atoms, 21×21×21 k-mesh, 1 step): 10 to 23 s each on 16 vCPUs.", "HSE06 relaxation in a fixed cell for the elastic constants, 2 runs (2 atoms, 686 k-points, 1 step): 31 to 82 s each on 16 vCPUs.", "r²SCAN single point for the elastic constants, 6 runs (2 atoms): from 3 s (686 k-points) to 44 s (21×21×21 k-mesh) on 4 vCPUs, summing to 83 s.", "HSE06 single point for the elastic constants, 2 runs (2 atoms, 11×11×11 k-mesh): 2.6 min each on 16 vCPUs (AMD EPYC).", "Together these used 2.2 vCPU-hours."]}}